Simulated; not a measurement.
{"formula": "CdS", "space_group": "P6_3mc", "property": "point defect", "of": {"defect": "O on S's site"}, "method": {"name": "r²SCAN+rVV10 supercell at one k-point, searched from several starting structures in PBEsol, corrected for its size, and set against HSE06's band edges, with the energies of the states that are stable or nearly so from a larger supercell of 96 atoms", "program": "VASP 6.6.1, with our DFT code for the band edges and the permittivity, and pydefect 0.10.1 for the correction", "known_error": "This sort of defect wasn't checked systematically, but donors' levels deeper than 0.1 eV were 0.4 eV from measured ones on average, and anion vacancies' 0.6 eV; formation energies were 0.5 eV off for Schottky and Frenkel pairs, nearly all in halides, and a like calculation of neutral oxygen vacancies was 0.8 eV off; those tests had no larger supercell."}, "notes": ["Charges from +2 to −2 were calculated, in a supercell of 48 atoms whose images lie 10.7 Å apart. There, at one mean-value k-point, away from Γ, VASP relaxed 19 defect structures with PBEsol, and then, with r²SCAN+rVV10, the best at each charge that the defect held. A relaxation stops, often at its first step in the second functional, once it is predicted to gain under 4 meV more in the first or 8 meV in the second, and that gain is counted. One that runs out of steps may have up to 50 meV left. The size correction (after Kumagai and Oba) uses a static permittivity of 8.5 to 9.1 by axis.", "O₂ is taken as no richer than at 1000 K and 1 bar, and all else is at 0 K.", "The remaining notes are on the crystal's structure and ground state.", "The gap in r²SCAN+rVV10 is typically 20 to 30% too narrow, by our tests."], "caution": "Some of these results are doubtful; see the notes after them.", "structure": {"cell": {"a": 4.145, "c": 6.733}, "sites": [["Cd", "2b", "1/3", "2/3", 0], ["S", "2b", "1/3", "2/3", 0.377]], "relaxed_in": "r²SCAN+rVV10", "starting_structure": "a measured one from the Crystallography Open Database"}, "values": {"host_band_gap_eV": 2.23, "stable_charges": [0], "transition_levels": [], "formation_energy_with_fermi_level_at_valence_band_top_eV": {"+2": 1.28, "0": 0.49, "-1": 3.49}, "formation_energy_with_fermi_level_in_mid_gap_eV": 0.49, "growth_for_these_energies": {"favours_the_defect": "most", "chemical_potentials_from_elements_at_0_K_eV": {"O": -2.63, "S": -1.57}, "in_equilibrium_with": ["solid CdO from the Materials Project"]}}, "ground_state": {"method": "r²SCAN+rVV10", "program": "our DFT code", "energy_above_hull_meV_per_atom": 0, "magnetic_order": "none"}, "notes_on_the_results": {"notes": ["Aligned by the mean electrostatic potential, HSE06's valence-band top lies 0.37 eV below r²SCAN+rVV10's, and its conduction-band bottom 0.26 eV above r²SCAN+rVV10's, whose gap is 1.60 eV with the supercell's settings. Unless it is said below, a deep level stays put while those edges move, so its depth changes by that edge's shift.", "With r²SCAN+rVV10, VASP also relaxed the states that are stable or nearly so in a larger supercell, of 96 atoms whose images lie 13.5 Å apart, and corrected them likewise. That changed their energies by −0.03 eV at 0. The results include those changes, while the structures and any other state's energy are the first cell's. Counting from the valence-band top, the first cell alone gave no level in the gap.", "The defect is neutral at every Fermi level, with no level in the gap. No positive state was found to be stable in the gap (though the crossing (+2/0) lies only 0.40 eV inside the valence band).", "At a charge of 0, it has 4 Cd at 2.26 Å, where S had 4 Cd at 2.53 Å.", "At a charge of +2 it or the atoms near it can rearrange, but the best such structure that was found misses being stable by 0.80 eV where it comes nearest: it has 1 S at 1.67 Å and 2 Cd at 2.32 to 2.35 Å, where S had 4 Cd at 2.53 Å, and lies 1.4 Å off the site, and one S atom has moved 1.4 Å towards the defect's site.", "With the Fermi level at the valence-band top, the formation energy is 2.79 eV at a charge of +1. By these runs that charge is never stable, and in a larger cell the defect may not keep it.", "At a charge of −1, where it isn't stable, the last carriers may be the band's own, which only so small a cell holds near the defect. An electron that might trap itself beside it wasn't sought. Only the nearest neighbours are listed, so longer bonds may be left out."]}, "run_times": {"this_property": ["Our DFT code, r²SCAN single point, 2 runs (4 atoms): 6 s (144 k-points) and 8 s (486 k-points) on 4 vCPUs (AMD EPYC).", "Our DFT code, r²SCAN single point with band energies, 3 runs (4 atoms): from 5 s (144 k-points, bands at 3 k-points) to 6 s (245 k-points, bands at 4 k-points) on 4 vCPUs (AMD EPYC), summing to 17 s.", "Our DFT code, HSE06 single point (4 atoms, 144 k-points): 10 s on 16 vCPUs (AMD EPYC).", "Our DFT code, r²SCAN DFPT Γ-point phonons, permittivity and Born charges with their ground state (4 atoms, 196 k-points, 600-point k-mesh for the density and further k-points of its own for the field's response): 61 s on 4 vCPUs (AMD EPYC).", "pydefect, finite-size charge corrections, 20 runs: 2 to 3 s each on 4 vCPUs, summing to 43 s.", "Its runs, timed or not, include those on the perfect crystal, and any on an element, but not those behind its hull of competing phases."]}}